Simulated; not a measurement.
{"formula": "MnFe2Rh", "space_group": "I-4m2", "property": "electric field gradients and quadrupole couplings", "method": {"name": "r²SCAN", "program": "dft", "known_error": "In our tests on 74 crystals, none a known magnet or with a U, 83 quadrupole couplings lay typically 10% from the measured ones, but small ones can be far off, and in four salts with nearly degenerate d orbitals Fe's Mössbauer splittings were mostly 1.6 to 3 times too large."}, "notes": ["The gradients are for atoms at rest. Vzz is the tensor's principal value of largest size. A coupling is the size of eQVzz/h, for the isotope's tabulated quadrupole moment Q (Stone, IAEA, INDC(NDS)-0833, 2021). A site's number counts its element's sites in the structure's order.", "The gradients are those of the magnetic state, whose order, uneven filling of the orbitals or slight distortion can give a site a gradient or an asymmetry that the structure's symmetry forbids. Where it makes a site's atoms differ, the largest is given. An NQR line leaves out the hyperfine field of that order, which would split it.", "The remaining notes are on the crystal's structure and ground state.", "r²SCAN puts the magnetic metals Cr, Fe and Co too low in energy beside many of their compounds, so one that has been made can seem unstable, most of all where that element is among its competing phases.", "r²SCAN can give a metal moments that are too large, or that the real one lacks, and can choose the wrong order."], "caution": "Some of these results are doubtful; see the notes after them.", "values": {"sites": {"Mn": {"Vzz_1e21_V_per_m2": -1.81, "asymmetry": 0.0, "Vzz_axis": "along c", "isotope": "55Mn", "quadrupole_coupling_size_MHz": 14.5, "highest_NQR_line_MHz": 4.34}, "Fe1": {"Vzz_1e21_V_per_m2": -2.91, "asymmetry": 0.0}, "Fe2": {"Vzz_1e21_V_per_m2": 0.86, "asymmetry": 0.0}, "Rh": {"Vzz_1e21_V_per_m2": 2.71, "asymmetry": 0.0}}}, "structure": {"cell": {"a": 3.78, "c": 7.237}, "sites": [["Mn", "2a", 0, 0, 0], ["Fe", "2b", 0, 0, 0.5], ["Fe", "2c", 0, 0.5, 0.25], ["Rh", "2d", 0, 0.5, 0.75]], "relaxed_in": "r²SCAN", "starting_structure": "a calculated one from the Alexandria database"}, "ground_state": {"method": "r²SCAN", "program": "dft", "energy_above_hull_meV_per_atom": 157, "magnetic_order": "ferrimagnetic"}, "notes_on_the_results": {"notes": ["By Löwdin's projections, Mn's d orbitals hold 5.53 electrons, and dxy + dx²−y² − (dxz + dyz)/2 − dz² is −0.08, with z along the axis of Vzz. These counts move charge from anions to cations, so they compare only between sites with like neighbours, and to about 0.03 electron. A positive imbalance makes Vzz more positive, but uneven p orbitals, which aren't counted, often outweigh it.", "At Fe1, Fe2 and Rh, a coarser mesh of k-points may change the gradient by up to a quarter, or by 0.04 × 10²¹ V/m² where it is small."]}, "run_times": {"this_property": ["r²SCAN single point with electric field gradients, 2 runs (4 atoms, spin-polarised): 57 s (7,776 k-points) and 2.4 min (21,296 k-points) on 16 vCPUs (AMD EPYC).", "r²SCAN single point (4 atoms, 3,888 k-points, spin-polarised): 4.2 min on 4 vCPUs (Intel Xeon).", "Together these used 69 vCPU-minutes."]}}